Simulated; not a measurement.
{"formula": "K2Hf2O5", "space_group": "Pnna", "property": "electronic permittivity and Born charges", "method": {"name": "HSE06 perturbation theory, with the ions held, on the structure from r²SCAN", "program": "dft", "known_error": "In our tests of HSE06 on 19 crystals without moments, the electronic permittivity was typically 2% from the measured one, and at worst 35% too low."}, "notes": ["The indices and the reflectance, at normal incidence, hold well below the gap and above the vibrations, and the polarisability is by Clausius and Mossotti's relation. A single permittivity is a mean over directions, and the single index and the reflectance follow from the mean electronic permittivity. The principal indices are listed lowest first, and the birefringence is their spread.", "Tensors have x along a and y in the plane of a and b, and a Born tensor is that of the atom at its site's listed position, with a row for each direction of the field. An element's sites are numbered in the structure's order.", "The structure's stability wasn't tested in HSE06.", "The values leave out spin–orbit coupling.", "The remaining notes are on the crystal's structure and ground state.", "The gap in r²SCAN is typically 20 to 30% too narrow, by our tests."], "structure": {"cell": {"a": 5.812, "b": 10.7, "c": 8.692}, "sites": [["K", "8e", 0.0678, 0.1668, 0.0751], ["Hf", "8e", 0.0324, 0.0763, 0.6598], ["O", "4c", 0.25, 0, 0.2456], ["O", "4c", 0.25, 0, 0.8245], ["O", "4d", 0.4932, 0.25, 0.25], ["O", "8e", 0.1276, 0.6066, 0.9493]], "relaxed_in": "r²SCAN", "starting_structure": "a calculated one from the Materials Project"}, "values": {"electronic_permittivity": 3.29, "refractive_index": 1.81, "principal_refractive_indices": [1.778, 1.804, 1.859], "birefringence": 0.081, "reflectance_below_the_gap": 0.084, "electronic_polarisability_Å3_per_formula_unit": 14.0, "electronic_permittivity_tensor": [[3.46, 0, 0], [0, 3.25, 0], [0, 0, 3.16]], "born_charges_e": [{"site": "K", "mean": 1.22, "tensor": [[1.1, 0.01, 0.01], [0, 1.31, -0.14], [-0.01, -0.19, 1.26]]}, {"site": "Hf", "mean": 4.77, "tensor": [[5.47, 0, 0.19], [-0.15, 4.55, 0.38], [-0.13, 0.62, 4.28]]}, {"site": "O1", "mean": -2.4, "tensor": [[-3.72, -1.19, 0], [-0.87, -1.78, 0], [0, 0, -1.7]]}, {"site": "O2", "mean": -2.32, "tensor": [[-2.69, 0.68, 0], [0.49, -1.75, 0], [0, 0, -2.51]]}, {"site": "O3", "mean": -2.53, "tensor": [[-1.36, 0, 0], [0, -4.29, 1.32], [0, 1.63, -1.94]]}, {"site": "O4", "mean": -2.37, "tensor": [[-2.68, -0.12, 0.99], [-0.1, -1.95, -0.26], [0.68, -0.21, -2.47]]}]}, "ground_state": {"method": "r²SCAN", "program": "dft", "energy_above_hull_meV_per_atom": 5, "magnetic_order": "none"}, "run_times": {"this_property": ["HSE06 single point (36 atoms, 8 k-points): 59 s on 16 vCPUs (Intel Xeon).", "HSE06 DFPT permittivity and Born charges with their ground state (36 atoms, 8 k-points, further k-points of its own for the field's response): 2.5 min on 32 vCPUs (Intel Xeon).", "Together these used 95 vCPU-minutes."]}}